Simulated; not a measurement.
{"formula": "Ta3FeN", "space_group": "Cmcm", "property": "electric field gradients and quadrupole couplings", "method": {"name": "r²SCAN", "program": "dft", "known_error": "In our tests on 74 crystals, none a known magnet or with a U, 83 quadrupole couplings lay typically 10% from the measured ones, but small ones can be far off, and in four salts with nearly degenerate d orbitals Fe's Mössbauer splittings were mostly 1.6 to 3 times too large."}, "notes": ["The gradients are for atoms at rest. Vzz is the tensor's principal value of largest size. A coupling is the size of eQVzz/h, for the isotope's tabulated quadrupole moment Q (Stone, IAEA, INDC(NDS)-0833, 2021). A site's number counts its element's sites in the structure's order.", "Spin–orbit coupling is left out, which can move the gradients at and beside Ta. In our tests it moved some heavy elements' by next to nothing, and Bi's in Bi₂Se₃ by over half.", "The gradients are those of the magnetic state, whose order, uneven filling of the orbitals or slight distortion can give a site a gradient or an asymmetry that the structure's symmetry forbids. Where it makes a site's atoms differ, the largest is given. An NQR line leaves out the hyperfine field of that order, which would split it.", "The remaining notes are on the crystal's structure and ground state.", "r²SCAN can give a metal moments that are too large, or that the real one lacks, and can choose the wrong order."], "caution": "Some of these results are doubtful; see the notes after them.", "structure": {"cell": {"a": 3.117, "b": 10.674, "c": 8.282}, "sites": [["Ta", "4c", 0, 0.0572, 0.25], ["Ta", "8f", 0, 0.3623, 0.0548], ["Fe", "4c", 0, 0.7445, 0.25], ["N", "4a", 0, 0, 0]], "relaxed_in": "r²SCAN", "starting_structure": "a calculated one from the Alexandria database"}, "values": {"sites": {"Ta1": {"Vzz_1e21_V_per_m2": 12.6, "asymmetry": 0.16, "isotope": "181Ta", "quadrupole_coupling_size_MHz": 963, "highest_NQR_line_MHz": 206}, "Ta2": {"Vzz_1e21_V_per_m2": 0.51, "asymmetry": 0.01, "isotope": "181Ta", "quadrupole_coupling_size_MHz": 39.1, "highest_NQR_line_MHz": 8.38}, "Fe": {"Vzz_1e21_V_per_m2": -5.58, "asymmetry": 0.82}, "N": {"Vzz_1e21_V_per_m2": 0.83, "asymmetry": 0.82, "Vzz_axis": "along a", "isotope": "14N", "quadrupole_coupling_size_MHz": 0.412, "highest_NQR_line_MHz": 0.393}}}, "ground_state": {"method": "r²SCAN", "program": "dft", "energy_above_hull_meV_per_atom": 74, "magnetic_order": "antiferromagnetic"}, "notes_on_the_results": {"notes": ["By Löwdin's projections, N's p orbital along the axis of Vzz holds 1.39 electrons, and the two across it 1.41 each on average. These counts move charge from anions to cations, so they compare only between sites with like neighbours, and to about 0.03 electron. In our tests an imbalance of under 0.2 electron followed the gradient poorly.", "At Ta1, Ta2 and Fe, a coarser mesh of k-points may change the gradient by up to a quarter, or by 0.04 × 10²¹ V/m² where it is small.", "Where the asymmetry is near 1, Vzz's sign and axis say little."]}, "run_times": {"this_property": ["r²SCAN single point with electric field gradients, 2 runs (20 atoms, spin-polarised): 60 s (320 k-points) and 2.1 min (680 k-points) on 16 vCPUs (AMD EPYC).", "r²SCAN single point (20 atoms, 324 k-points, spin-polarised): 2.3 min on 16 vCPUs (AMD EPYC).", "Together these used 87 vCPU-minutes."]}}